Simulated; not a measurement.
{"formula": "MnCu7Zn4", "space_group": "P-1", "property": "orbital make-up of the electronic states", "method": {"name": "r²SCAN, with Löwdin's projections of the states", "program": "our DFT code", "known_error": "In our tests on 61 crystals, our DFT code and VASP agreed within 0.05 eV on a centre and 1 point on a share nine times in ten, but another choice of orbitals often changes a share by 10 to 60% of itself, and typically moves a centre by 0.1 eV, or by 0.3 for an early metal's d and 0.7 for a metal's p."}, "notes": ["Our DFT code projects the states on free atoms' orbitals, made orthogonal by Löwdin's method, and our own script averages over energy, so counts and shares are approximate.", "A shell's centre is the mean energy of the middle 80% of its filled states, over all its element's atoms, and its marks are the means around their 10% and 90% points. Its count includes its share of the bonds, so a formally empty shell has one too.", "In our tests against measurement (in arXiv:1505.05245 and arXiv:2007.11150), r²SCAN put the d states of Zn and Cd 1.6 to 3.2 eV too high.", "Energies are from the Fermi level, and states are counted down to −12 eV, or −17 for Zn 3d. A shell may have gaps between its marks, so its centre is a mean and needn't be a level. Weight in a distant band can pull a mark far out, and the centre too.", "Densities of states are of both spins, and are converged to about 5%, except beside narrow peaks and in dips. Those at the Fermi level are averaged over about 0.1 eV, so beside a steep edge they take in its tail.", "The remaining notes are on the crystal's structure and ground state.", "r²SCAN can give a metal moments that are too large, or that the real one lacks, and can choose the wrong order."], "caution": "Some of these results are doubtful; see the notes after them.", "structure": {"cell": {"a": 4.54, "b": 5.155, "c": 6.824, "alpha": 101.23, "beta": 107.91, "gamma": 89.87}, "sites": [["Mn", "1a", 0, 0, 0], ["Cu", "1c", 0, 0.5, 0], ["Cu", "2i", 0.1677, 0.9187, 0.6652], ["Cu", "2i", 0.3328, 0.3311, 0.334], ["Cu", "2i", 0.5001, 0.25, 0.0013], ["Zn", "2i", 0.1695, 0.4263, 0.6743], ["Zn", "2i", 0.3359, 0.8291, 0.333]], "relaxed_in": "r²SCAN", "starting_structure": "a calculated one from the Alexandria database"}, "values": {"filled_shells": {"Mn 3d": {"electrons_per_atom": 5.6, "centre_eV": -3.28, "lower_mark_eV": -5.0, "upper_mark_eV": -1.4}, "Cu 3d": {"electrons_per_atom": 9.8, "centre_eV": -3.32, "lower_mark_eV": -4.6, "upper_mark_eV": -2.3}, "Zn 3d": {"electrons_per_atom": 10.0, "centre_eV": -7.79, "lower_mark_eV": -8.2, "upper_mark_eV": -7.1}}, "states_at_the_fermi_level_per_eV_per_atom": 0.27, "mean_states_per_eV_per_atom_in_ranges_from_the_fermi_level": {"−1.5 to 0 eV": 0.32, "−0.3 to 0 eV": 0.28, "0 to 0.3 eV": 0.26, "0 to 1.5 eV": 0.32}, "shares_at_the_fermi_level_percent": {"Cu 3d": 15, "Mn 3d": 13, "Zn 3d": 1, "the rest": 71}, "states_at_the_fermi_level_per_eV_per_atom_of_its_element": {"Mn 3d": 0.42, "Cu 3d": 0.071, "Zn 3d": 0.007}}, "ground_state": {"method": "r²SCAN", "program": "our DFT code", "energy_above_hull_meV_per_atom": 23, "magnetic_order": "antiferromagnetic"}, "notes_on_the_results": {"notes": ["Within 1.5 eV of the Fermi level the density of states, per eV and atom and averaged over about 0.1 eV, is highest (0.40) at the lower end of that range. Within 1.5 eV of the Fermi level it is lowest (0.26) at +0.10 eV.", "The rest of the states lies in shells that aren't named, such as most elements' outer s, or in no orbital, as between the atoms. At the Fermi level it is so large that the named shells are a poor description. Most metals' empty p shells aren't projected on, so their neighbours' counts and shares take in part of that weight."]}, "run_times": {"this_property": ["Our DFT code, r²SCAN single point with density of states (24 atoms, 192 k-points, 1,155-point k-mesh for the density of states, spin-polarised): 13 min on 16 vCPUs (Intel Xeon)."]}}